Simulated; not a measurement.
{"formula": "Cs2AgAmBr6", "space_group": "Fm-3m", "property": "magnetic ground state among collinear orders", "method": {"name": "r²SCAN+rVV10", "program": "dft", "known_error": "On compounds of Ce, Yb and the actinides in our tests, it told rightly whether a magnet has a net moment or is an antiferromagnet in 29 of 41, and gave moments to 30 of 43 that have no magnetic order."}, "notes": ["The moments are spins alone, and a site's is that within a sphere whose radius is about 0.4 of its atom's shortest bond.", "The values with spin–orbit coupling rest on a further run, with no atom moved and the spins started along c. All the others leave it out.", "Nearly all the compounds of Am from which the hull is built are copies of like elements' compounds, so a missing competing phase is likelier than usual.", "A partly filled 5f shell has several states in r²SCAN, and a calculation can end in one that is up to 0.1 eV per atom above the lowest, with another gap and another ranking of the magnetic orders. In our tests against measurement, r²SCAN bound trivalent americium too weakly, by about 0.8 eV for each Am atom, and tetravalent by 0.4. So it can make americium divalent where it really isn't.", "The moments on americium are the spins alone, without the orbital moment. In trivalent americium, the usual kind, the orbital moment cancels the spin, so americium may really have no moment.", "r²SCAN puts the filled 5f levels of americium too high and the empty ones too low, so the real gap may be much wider than r²SCAN's, as it was by 1.5 to 2 eV in our tests of three dioxides."], "caution": "Some of these results are doubtful; see the notes after them.", "values": {"magnetic_order": "antiferromagnetic", "kind_of_order_is_decided_in_this_method": true, "net_moment_μB_per_formula_unit": 0.0, "site_moments_μB": {"Am": [5.87, -5.87]}, "with_spin_orbit": {"sizes_of_spin_moments_μB": {"Am": 5.66}}, "without_it_on_the_same_k_points": {"sizes_of_spin_moments_μB": {"Am": 5.87}}, "list_of_orders_from_another_structure_or_filling": [{"order": "the ground state's order (spins opposed in 7/12 of the Am–Am pairs at 7.95 Å)", "energy_meV_per_magnetic_atom": -85}, {"order": "spins opposed in half of the Am–Am pairs at 7.95 Å", "energy_meV_per_magnetic_atom": -9.5}, {"order": "spins opposed in 2/3 of the Am–Am pairs at 7.95 Å", "energy_meV_per_magnetic_atom": -7.5}, {"order": "parallel spins", "energy_meV_per_magnetic_atom": 0}]}, "structure": {"cell": {"a": 11.264}, "sites": [["Cs", "8c", 0.25, 0.25, 0.25], ["Ag", "4a", 0, 0, 0], ["Am", "4b", 0.5, 0.5, 0.5], ["Br", "24e", 0.2482, 0, 0]], "relaxed_in": "r²SCAN+rVV10", "starting_structure": "a guess, made by putting other elements into another crystal's structure, with its cell estimated from like compounds, by learned potentials and a fit to DFT's volumes"}, "ground_state": {"method": "r²SCAN+rVV10", "program": "dft", "energy_above_hull_meV_per_atom": 5}, "notes_on_the_results": {"notes": ["By their coarse meshes of k-points, the list's energies can be several meV off.", "Spins are opposed in 7/12 of the Am–Am pairs at 7.96 Å and in half at 11.26 Å. With its spins parallel, the net moment is 6.00 μB per formula unit, which counts the spin outside the spheres too.", "This is the lowest state found from eight collinear starts. The list's distances and energies, per Am, are from rougher runs with fewer k-points, on the structure to which parallel spins first relaxed. With the two compared states relaxed and with the full k-points, this state lies 2.0 meV per Am below parallel spins.", "The starting structure's symmetry leaves electrons in a partly filled degenerate level, which this order's lower symmetry splits. Parallel spins weren't found with the same distortion, so the small difference between the two may hold more than a coupling of the spins.", "Spin–orbit coupling, which the search of orders leaves out, splits an f shell's levels by itself, so the real crystal may gain nothing by distorting.", "In its magnetic order, a distortion strains the crystal by up to 1.1% and shifts atoms by up to 0.03 Å, which is averaged out in the structure that is given.", "The list is from before parallel spins gained 88 meV per Am, so its differences hold much of that gain, and aren't couplings of the spins.", "The ground state's band edges weren't searched for again with spin–orbit coupling, so its gap with that may be too wide."]}}